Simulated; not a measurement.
{"formula": "CaPb3S4", "space_group": "Cmmm", "property": "orbital make-up of the electronic states", "method": {"name": "r²SCAN+rVV10, with Löwdin's projections of the states", "program": "our DFT code", "known_error": "In our tests on 61 crystals, our DFT code and VASP agreed within 0.05 eV on a centre and 1 point on a share nine times in ten, but another choice of orbitals often changes a share by 10 to 60% of itself, and typically moves a centre by 0.1 eV, or by 0.3 for an early metal's d and 0.7 for a metal's p."}, "notes": ["Our DFT code projects the states on free atoms' orbitals, made orthogonal by Löwdin's method, and our own script averages over energy, so counts and shares are approximate.", "A shell's centre is the mean energy of the middle 80% of its filled states, over all its element's atoms, and its marks are the means around their 10% and 90% points. Its count includes its share of the bonds, so a formally empty shell has one too.", "Energies are from the valence-band top, and states are counted down to −17 eV. A shell may have gaps between its marks, so its centre is a mean and needn't be a level. Weight in a distant band can pull a mark far out, and the centre too.", "The shares of the highest filled and the lowest empty state are means over any states that are degenerate with them. Those within 0.3 eV can differ, since a flatter band nearby can outweigh that state.", "The rest of the states lies in shells that aren't named, such as most elements' outer s, or in no orbital, as between the atoms. Most metals' empty p shells aren't projected on, so their neighbours' counts and shares take in part of that weight.", "The empty d shell of Ca is projected on for the shares, and not for the counts.", "The d shell of Ca is wide enough to take in part of the neighbours' states, so its weight in the filled states can be too high.", "These states are calculated without spin–orbit coupling, which would split Pb 6p, and could mix or swap the make-up of the band edges.", "The remaining notes are on the crystal's structure and ground state.", "The ground state's two gaps alone don't show whether spin–orbit coupling has inverted the bands.", "Without spin–orbit coupling, the gap in r²SCAN+rVV10 of a compound of Pb, Bi or Po can be far wider than the real one, as it is in PbTe and Bi₂Te₃.", "With spin–orbit coupling a gap in r²SCAN+rVV10 is usually too narrow, unless the bands are inverted, so it needn't be nearer the real one than the gap without."], "structure": {"cell": {"a": 8.346, "b": 11.77, "c": 4.151}, "sites": [["Ca", "2a", 0, 0, 0], ["Pb", "2b", 0.5, 0, 0], ["Pb", "4f", 0.25, 0.25, 0.5], ["S", "4h", 0.2391, 0, 0.5], ["S", "4i", 0, 0.2441, 0]], "relaxed_in": "r²SCAN+rVV10", "starting_structure": "a calculated one from the Alexandria database"}, "values": {"filled_shells": {"Pb 6s": {"electrons_per_atom": 1.9, "centre_eV": -7.48, "lower_mark_eV": -10.0, "upper_mark_eV": -1.6}, "Pb 6p": {"electrons_per_atom": 1.5, "centre_eV": null, "lower_mark_eV": null, "upper_mark_eV": -2.2}, "S 3p": {"electrons_per_atom": 4.9, "centre_eV": -2.84, "lower_mark_eV": -5.3, "upper_mark_eV": -1.4}}, "shares_within_0.3_eV_of_the_valence_band_top_percent": {"S 3p": 55, "Pb 6s": 29, "Ca 3d": 7, "Pb 6p": 7, "the rest": 2}, "shares_within_0.3_eV_of_the_conduction_band_bottom_percent": {"Pb 6p": 70, "S 3p": 7, "Pb 6s": 1, "the rest": 22}, "shares_of_the_highest_filled_state_percent": {"S 3p": 60, "Pb 6s": 32, "Ca 3d": 7, "the rest": 1}, "shares_of_the_lowest_empty_state_percent": {"Pb 6p": 74, "S 3p": 2, "the rest": 24}}, "ground_state": {"method": "r²SCAN+rVV10", "program": "our DFT code", "energy_above_hull_meV_per_atom": 15, "magnetic_order": "none"}, "notes_on_the_results": {"notes": ["Part of Pb 6p lies far down, among the s bands, which pull its lower mark down to −12.9 eV, and can pull its centre too, which comes out at −4.83 eV, so neither is given as a value."]}, "run_times": {"this_property": ["Our DFT code, r²SCAN+rVV10 single point with density of states, 2 runs (8 atoms, 175 k-points, 896-point k-mesh for the density of states): 13 to 14 s each on 16 vCPUs (Intel Xeon).", "Of these, the runs added for the analysis of the shells (methods run: r²SCAN+rVV10) used 3.5 vCPU-minutes.", "Of these, the runs added for the analysis of the band edges (methods run: r²SCAN+rVV10) used 3.7 vCPU-minutes.", "A calculation may also rest on runs that weren't added for it."]}}